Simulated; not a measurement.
{"formula": "SrAuScTe3", "space_group": "P2_1/m", "property": "spin–orbit splittings at the band edges", "method": {"name": "r²SCAN with spin–orbit coupling", "program": "dft", "known_error": "In our tests on 11 semiconductors with no atom heavier than tellurium, r²SCAN's split-off energies were typically 5% under the measured ones (in Carrier and Wei, arXiv:cond-mat/0403409), while its gaps are usually too narrow, and its spin splittings have had only one test against measurement (Sakano et al., arXiv:1205.3005)."}, "notes": ["The bands, and so the gap, were made self-consistent with spin–orbit coupling, with no atom moved.", "The crystal has an inversion, which with time reversal keeps every level twofold, so no band's spins are split.", "Coordinates of k are in the reciprocal axes of the conventional cell.", "The remaining notes are on the crystal's structure and ground state.", "Without spin–orbit coupling, a narrow gap in r²SCAN+rVV10 of a compound of Sb, Te, Hg or Tl can be too wide as well as too narrow.", "With spin–orbit coupling a gap in r²SCAN+rVV10 is usually too narrow, so it needn't be nearer the real one than the gap without."], "caution": "Some of these results are doubtful; see the notes after them.", "values": {"r²SCAN_gap_without_the_coupling_eV": 0.33, "r²SCAN_gap_with_the_coupling_eV": 0.23, "valence_top_at": "Γ", "conduction_bottom_at": "zone-boundary point k = (0, 0, 0.5)", "valence_spin_splitting_meV": 0, "valence_spin_splitting_coefficient_α_eV_Å": 0, "conduction_spin_splitting_meV": 0, "conduction_spin_splitting_coefficient_α_eV_Å": 0}, "structure": {"cell": {"a": 8.304, "b": 4.259, "c": 10.095, "beta": 104.6}, "sites": [["Sr", "2e", 0.2146, 0.25, 0.2783], ["Au", "2e", 0.0831, 0.25, 0.591], ["Sc", "2e", 0.6816, 0.25, 0.1667], ["Te", "2e", 0.0863, 0.25, 0.8639], ["Te", "2e", 0.5697, 0.25, 0.8614], ["Te", "2e", 0.7131, 0.25, 0.4595]], "relaxed_in": "r²SCAN+rVV10", "starting_structure": "a calculated one from the Alexandria database"}, "ground_state": {"method": "r²SCAN+rVV10", "program": "dft", "energy_above_hull_meV_per_atom": 26, "magnetic_order": "none"}, "notes_on_the_results": {"notes": ["Without the coupling, the valence edge at Γ has three levels within 690 meV. With it, the second pair of levels there lies 384 meV lower than the first, and the third 815 meV lower. The closest fit to one threefold level has a split-off energy of 389 meV. That doesn't count as a value, since levels so far apart may be unrelated, and fit by chance.", "Without the coupling, the conduction edge isn't a threefold level that lies clear of the other bands, so it gets no split-off energy."]}, "run_times": {"this_property": ["r²SCAN single point, 2 runs (12 atoms): 17 s (30 k-points) and 35 s (120 k-points) on 4 vCPUs (AMD EPYC).", "r²SCAN single point with band energies (12 atoms, 60 k-points, bands at 120 k-points): 22 s on 16 vCPUs (AMD EPYC).", "r²SCAN single point with band energies, 2 runs (12 atoms, 60 k-points): 21 s (bands at 10 k-points) and 27 s (bands at 21 k-points) on 4 vCPUs (AMD EPYC).", "r²SCAN+SOC single point with band energies (12 atoms, 48 k-points, with a search for the band edges over many further k-points): 21 s on 16 vCPUs (AMD EPYC).", "Together these used 18 vCPU-minutes."]}}